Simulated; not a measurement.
{"title": "Diffusion of Sb through ZrN, by N vacancies", "series": ["Guests in ZrN, on the N site", "Sb in conducting nitrides, on a non-metal's site"], "method": "Plane-wave PAW DFT in our DFT code, in a neutral periodic cell of the ideal crystal, of fixed size, at 0 K, with no zero-point energy or spin–orbit coupling. The learned potential PET-OMat-S 1.0 proposed starting structures, and gives none of the values. r²SCAN relaxed them with quicker settings: a 2×2×2 k-mesh, a smearing of 0.2 eV, coarser grids, larger cores for a host's late metals, and plane waves that fade out around 390 eV. r²SCAN's energies are single points at those structures, on a 6×6×6 mesh (interpolated from a coarser one) with that cutoff at 510 eV and a search for lower electronic and magnetic states, and are extrapolated from a smearing of 0.1 eV to none. PBEsol, RPBE and optB86b-vdW gave single points on the coarse mesh, with spin only where r²SCAN has moments and with those structures stretched to each one's own lattice, and take r²SCAN's correction for the mesh.", "search": "The potential found 3 forms and tried 24 paths between them. r²SCAN then made 5 relaxations, screened the saddles that could matter by single points, and made 5 climbing-image elastic bands, from bent starts. No saddle's vibrations were calculated. The search allows one vacancy, within 5.9 Å of the guest, and at most one host atom on a wrong site, so it leaves out clusters of vacancies. This is diffusion through the perfect lattice, while in a real film grain boundaries are often much faster.", "definitions": "The migration barrier is the highest saddle of the lowest path found on which the guest can travel without end, over the defect's lowest form. The pair has to travel as a whole, so the vacancy must also get round the guest, or leave it and come back. A binding energy is positive where the two attract. The activation energies are the highest saddle over the lone guest on its site, with and without the cost of making the vacancy, and hold at low temperature while few guests are paired. But where a vacancy costs less than the binding energy, most guests on these sites are paired in equilibrium, so the one with equilibrium vacancies counts from the pair, and equals the migration barrier. Clusters aren't allowed for. A guest that prefers another sort of site has to pay that difference too. A removed host atom goes to a reservoir at either of two limits. Each is where the host meets that pure element (hexagonal close-packed Zr; N₂ gas) or, if that comes first, where the other element's vacancies cost nothing. Each method has its own limits, which are named as in r²SCAN. These are outer bounds, which ignore antisites, the host's other compounds and any that the guest would form. A relaxation volume is by how much the defect would swell a free crystal, and directions are on the conventional cell's three axes.", "known_errors": "Against measurements, the main method's activation energies with equilibrium vacancies, taken at a pure element's chemical potential or midway between the two and not at these records' narrower limits, were 51% off on average (2.25 eV, and at worst 101% too high, for Mo in MoSi₂) for 10 cases in TiC, ZrC, NbC, NiAl, MoSi₂, TiSi₂, CoSi₂ and TiN, and 9 were too high. That misses our mark for the values. The other functionals erred alike. The cell's size and the search's limits explain a part. The rest, which wasn't tested, is probably that real samples are off stoichiometry, and diffuse by clusters of defects or along boundaries. So diffusion in a real film may be many decades faster. The barrier wasn't checked apart from the other terms. In tests, a final mesh 1.6 times as dense moved 9 barriers by 0.01 eV on average (0.4% of their size, and 0.03 eV at most), and 21 vacancies' formation energies by 0.03 eV on average (1.4% of their size, and 0.13 eV at most). Cells of twice the size moved 14 barriers by 0.09 eV on average (3.0% of their size, and 0.39 eV at most), and 12 vacancies' formation energies by 0.07 eV on average (2.3% of their size, and 0.29 eV at most). VASP in our DFT code's place moved 7 barriers by 0.01 eV on average (0.3% of their size, and 0.02 eV at most), and 4 vacancies' formation energies by 0.01 eV on average (0.3% of their size, and 0.02 eV at most). The search can miss a lower path or form. Of 53 routes that a test searched again, twice as hard and with other potentials, 4 ended with a saddle or a resting form over 0.1 eV lower, and 2 with one that much higher, by up to 23% of the barrier. Binding energies are less sure in proportion. The denser mesh moved 7 of them by 0.03 eV on average (9% of their size, and 0.06 eV at most), and the larger cells moved 10 by 0.04 eV (10%, and 0.14 eV at most).", "host": {"name": "ZrN", "structure": "rock salt", "space_group": "Fm-3m (225)", "r²SCAN lattice constants, Å": [4.586, 4.586, 4.586], "r²SCAN bulk modulus, GPa": 262, "supercell": "128 sites, at least 12.97 Å from their images", "formation energy, eV per atom": {"r²SCAN": -1.94, "PBEsol": -1.94, "RPBE": -1.54, "optB86b-vdW": -1.95}, "r²SCAN mean Bader charges, e": {"Zr": 1.98, "N": -1.98}, "r²SCAN chemical potentials, in eV from the pure elements'": {"Zr-rich (where N vacancies cost nothing)": {"Zr": -0.4, "N": -3.48}, "N-rich (where Zr vacancies cost nothing)": {"Zr": -2.62, "N": -1.26}}}, "values": {"migration barrier, eV": {"r²SCAN": 3.13, "PBEsol": 3.22, "RPBE": 2.84, "optB86b-vdW": 3.18}, "vacancy's formation energy, eV": {"against pure N": {"r²SCAN": 3.48, "PBEsol": 3.4, "RPBE": 2.63, "optB86b-vdW": 3.5}, "Zr-rich (where N vacancies cost nothing)": {"r²SCAN": 0.0, "PBEsol": 0.0, "RPBE": 0.0, "optB86b-vdW": 0.0}, "N-rich (where Zr vacancies cost nothing)": {"r²SCAN": 2.22, "PBEsol": 2.97, "RPBE": 1.97, "optB86b-vdW": 2.82}}, "activation energy with equilibrium vacancies, eV": {"Zr-rich (where N vacancies cost nothing)": {"r²SCAN": 3.13, "PBEsol": 3.22, "RPBE": 2.84, "optB86b-vdW": 3.18}, "N-rich (where Zr vacancies cost nothing)": {"r²SCAN": 5.13, "PBEsol": 6.01, "RPBE": 4.64, "optB86b-vdW": 5.81}}, "binding energy of the lowest pair, eV": {"r²SCAN": 0.22, "PBEsol": 0.19, "RPBE": 0.17, "optB86b-vdW": 0.19}, "activation energy at a fixed concentration of vacancies, eV": {"r²SCAN": 2.91, "PBEsol": 3.03, "RPBE": 2.66, "optB86b-vdW": 2.99}, "r²SCAN binding energy of a pair 5.62 Å apart, partly with the quicker settings, eV": 0.03, "the path's highest hop that moves the guest": {"in which": "the guest moves 3.04 Å", "its top over the lowest pair, eV": {"r²SCAN": 2.7, "PBEsol": 2.72, "RPBE": 2.57, "optB86b-vdW": 2.72}}, "directions": "That barrier is for travel in all three dimensions.", "agreement": "r²SCAN, PBEsol, RPBE and optB86b-vdW put the migration barrier from 2.84 to 3.22 eV, a spread of 12% of r²SCAN's value."}, "rates": {"about": "Each is log₁₀ of a rate in s⁻¹, as ν exp(−E/kT) with that functional's energy. ν is 18 THz, the frequency in a sine-shaped well of the limiting hop's r²SCAN height, length and mass. That leaves out the entropy and the number of equivalent hops, which can add two or more decades, and an error of 0.1 eV is 0.75 decades at 400 °C.", "one pair's passages over the highest saddle": {"100 °C": {"r²SCAN": -29.0, "PBEsol": -30.3, "RPBE": -25.1, "optB86b-vdW": -29.7}, "400 °C": {"r²SCAN": -10.2, "PBEsol": -10.9, "RPBE": -8.0, "optB86b-vdW": -10.5}, "800 °C": {"r²SCAN": -1.5, "PBEsol": -1.9, "RPBE": -0.1, "optB86b-vdW": -1.7}}}, "the lowest form, in r²SCAN": {"form": "The guest is on a site of N, 0.09 Å from its centre. Empty site: N (4.5 Å from the guest).", "guest's nearest atoms' distances, Å": {"Zr": [2.57, 2.57, 2.57, 2.58, 2.59, 2.62], "N": [3.24, 3.24, 3.24, 3.24, 3.29, 3.3, 3.3, 3.3]}, "guest's Bader charge, e": -1.35, "guest's Bader volume, Å³": 22.8, "guest's moment, μB": 0.0, "relaxation volume, Å³": 23.2, "atoms around the guest (x y z from it, Å)": "Zr -0.09 0.00 2.57; Zr -0.09 2.57 0.00; Zr -0.09 -2.57 0.00; Zr -0.09 0.00 -2.57; Zr 2.59 0.00 0.00; Zr -2.62 0.01 0.01; N 2.24 -2.34 0.00; N 2.24 0.00 -2.34; N 2.24 0.00 2.35; N 2.24 2.35 0.00; N -0.09 -2.33 -2.33; N -0.09 2.33 2.33; N -0.09 -2.33 2.33; N -0.09 2.33 -2.33; N -2.41 -2.33 0.01; N -2.41 0.01 -2.33; N -2.41 0.00 2.33; N -2.41 2.33 0.00"}, "the highest saddle, in r²SCAN": {"on a hop in which": "an atom of N moves 1.86 Å", "that atom's nearest atoms' distances, Å": {"Zr": [1.98, 2.02, 2.06, 2.53], "N": [2.57]}, "guest's nearest atoms' distances, Å": {"Zr": [2.54, 2.56, 2.57, 2.63, 2.64, 2.66], "N": [3.11, 3.18, 3.3]}, "guest's Bader charge, e": -1.47, "guest's Bader volume, Å³": 24.3, "guest's moment, μB": 0.0, "relaxation volume, Å³": 32.5, "atoms around the guest (x y z from it, Å)": "Zr -0.38 -0.37 2.48; Zr -0.13 2.53 -0.38; Zr 2.53 -0.14 -0.40; Zr -0.14 -2.62 -0.21; Zr -2.62 -0.15 -0.23; Zr -0.11 -0.11 -2.66; N 1.32 0.68 2.73; N 2.24 2.25 -0.27; N -2.44 2.21 -0.22; N 2.21 -2.44 -0.23; N -0.14 -2.52 2.15; N -2.55 -0.15 2.12; N -0.10 2.21 -2.58; N 2.22 -0.11 -2.57; N -2.44 -2.44 -0.21"}, "path": {"about": "Energies here are r²SCAN's with the quicker settings, over form A, which is the lowest with the final ones. These hops can be repeated without end, and each round advances the guest by 1.62 Å along [1 0 -1] on average.", "forms": {"A": {"energy, eV": 0.0, "form": "The guest is on a site of N, 0.09 Å from its centre. Empty site: N (4.5 Å from the guest)."}, "B": {"energy, eV": 0.07, "form": "The guest is on a site of N, 0.1 Å from its centre. Empty site: N (3.1 Å from the guest)."}, "C": {"energy, eV": 2.97, "form": "The guest is on a site of N, 0.28 Å from its centre. Empty or shared sites: N (3.0 Å from the guest), N (3.0 Å from the guest). An atom of N (3.3 Å from the guest) lies off the sites, 1.98 Å from an atom of Zr."}}, "hops": [{"from": "B", "to": "C", "in which": "an atom of N moves 1.86 Å", "top, eV": 3.26}, {"from": "C", "to": "B", "in which": "an atom of N moves 1.86 Å", "top, eV": 3.26}, {"from": "B", "to": "B", "in which": "the guest moves 3.04 Å", "top, eV": 2.8}]}, "run_times": ["r²SCAN relaxation of the perfect supercell, in our DFT code (128 atoms): 57 s on 16 vCPUs (AMD EPYC).", "r²SCAN single points at the full cutoff, on the fine mesh with a search for lower electronic states, and on the coarse mesh, in our DFT code, 2 runs (127 to 128 atoms): 750 to 1,172 s each on 16 vCPUs (AMD EPYC, Intel Xeon).", "single points in PBEsol, RPBE, optB86b-vdW, in our DFT code, 2 runs (127 to 128 atoms): 121 to 138 s each on 8 vCPUs (AMD EPYC).", "relaxations of a reference crystal or molecule in each functional, in our DFT code, 8 runs (2 to 6 atoms): 6 to 54 s each on 8 vCPUs (AMD EPYC).", "a search for forms and paths with the learned potential PET-OMat-S 1.0, which only proposes structures (127 atoms): 477 s on 8 vCPUs (AMD EPYC).", "a stretch of the search for the lowest path, which is many r²SCAN relaxations and elastic bands, in our DFT code (127 atoms): 87 s on one H100.", "r²SCAN single points at the full cutoff, on the fine mesh with a search for lower electronic states, and on the coarse mesh, in our DFT code, 5 runs (127 to 128 atoms): 34 to 40 s each on one H100.", "single points in PBEsol, RPBE, optB86b-vdW, in our DFT code, 2 runs (127 to 128 atoms): 14 to 22 s each on one H100.", "a search for single sites' forms with the learned potential PET-OMat-S 1.0, which only proposes structures, 2 runs (127 to 128 atoms): 101 to 353 s each on 4 vCPUs (AMD EPYC).", "r²SCAN relaxations of one site, in our DFT code, 2 runs (127 to 128 atoms): 57 to 116 s each on 8 vCPUs (AMD EPYC, AMD EPYC 9755)."]}